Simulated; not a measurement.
{"formula": "PbTiF5", "space_group": "C2/c", "property": "band gap", "method": {"name": "HSE06, without phonons or spin–orbit coupling, but for the values that name the coupling", "program": "dft", "known_error": "In our tests on 44 magnetic insulators of 3d metals, HSE06 missed the measured gap, mostly an edge of absorption, by 0.7 eV on average, and was usually too wide."}, "notes": ["Excitations within a partly filled d shell can absorb light far below this gap.", "That is with the moments along c, and is only an estimate, since a magnet's band edges may be other states in the two methods.", "Coordinates of k are in the reciprocal axes of the conventional cell.", "The remaining notes are on the crystal's structure and ground state.", "r²SCAN+U can choose the wrong magnetic order, or give one to a crystal that really has none.", "A U can give moments to a compound with one d electron that really has none, as it does the metal SrVO₃, and VO₂, whose ions really pair."], "caution": "The crystal's structure or ground state is in some doubt; see the notes after the results.", "structure": {"cell": {"a": 9.381, "b": 6.939, "c": 7.96, "beta": 113.61}, "sites": [["Pb", "4e", 0, 0.4625, 0.25], ["Ti", "4a", 0, 0, 0], ["F", "4e", 0, 0.0682, 0.25], ["F", "8f", -0.0105, 0.2881, 0.9558], ["F", "8f", 0.2204, -0.0129, 0.6022]], "relaxed_in": "r²SCAN+U (U = 1.4 eV on Ti)", "starting_structure": "a calculated one from the Alexandria database"}, "values": {"band_gap_eV": 3.5, "gap_type": "indirect", "valence_top_at": "zone-boundary point k = (0.5, 0.5, −0.5)", "conduction_bottom_at": "zone-boundary point k = (0.5, 0.5, 0)", "least_direct_gap_eV": 3.55, "least_direct_gap_at": "zone-boundary point k = (0.5, 0.5, 0)", "band_gap_with_spin_orbit_eV": 3.37, "sizes_of_the_largest_moments_within_atomic_spheres_μB": {"Ti": 0.7}}, "ground_state": {"method": "r²SCAN+U", "program": "dft", "energy_above_hull_meV_per_atom": 9, "band_gap_eV": 2.26, "band_gap_with_spin_orbit_eV": 2.13, "magnetic_order": "antiferromagnetic"}, "notes_on_the_results": {"notes": ["The gap with spin–orbit coupling is HSE06's, less the 0.13 eV that the coupling takes from the gap in r²SCAN+U on this structure.", "The remaining notes are on the crystal's structure and ground state.", "In rougher runs, whose k-points may differ, another magnetic order lies only 2.1 meV per Ti above the one that is given, and has a gap in r²SCAN+U that is about 0.4 eV narrower."]}, "run_times": {"this_property": ["HSE06 single point with band energies (14 atoms, 45 k-points, bands at 7 k-points, spin-polarised): 32 s on 16 vCPUs (AMD EPYC)."]}}